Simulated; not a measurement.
{"material": "ZrO2 with Ce on 12.5% of the cation sites, as a (001) film at +2% biaxial strain", "series": ["ZrO2 with n Ce on cation sites, in a cell of 32 formula units, as a (001) film at +2% strain: the number n changes", "Fluorite oxides with 4 Ce on cation sites, in a cell of 32 formula units, as a (001) film at +2% strain: the host changes", "ZrO2 with 4 X on cation sites, in a cell of 32 formula units, as a (001) film at +2% strain: the element X changes", "ZrO2 with 4 Ce on cation sites, in a cell of 32 formula units, as a (001) film: the strain changes"], "method": "Plane-wave PAW DFT in our DFT code, with static nuclei, in a neutral periodic cell of 32 formula units, Zr28Ce4O64. Structures were searched with the learned potential PET-MAD, which also proposed the steps, and relaxed on r²SCAN+rVV10's forces at the k-point (¼, ¼, ¼). Values in r²SCAN, PBEsol and LDA are each relaxed again in that functional, on its own lattice, and HSE06's are single points on the r²SCAN+rVV10 structures. Energies, gaps and charges are taken on four k-points that include Γ, after a search for lower electronic states, which also tries spin in the main method, and in the others if the gap is narrow. A gap is between the last filled and the first empty level there, a defect's included. The smooth cutoff is centred at 570 eV, or 510 eV in HSE06. The film is a bulk cell with no surfaces, whose plane is held at this strain from the same composition's stress-free polar phase (positive is tensile). It can stretch and shear out of that plane. The polar phase's long axis is a, its polar and spacer layers alternate along b, and its polar axis is c. Space groups are those of the pure oxides. The starting state was tested for a plateau by relaxing its atoms further, towards 0.001 eV/Å, and then its cell if they moved, and any fall of over 0.5 meV per formula unit was kept. The reversed states and any minimum on a route weren't tested so. The cations are in one fixed quasi-random arrangement. Coordinations are Hoppe's effective ones, with their weighted bond lengths. The dopants' and vacancies' sites aren't searched again in the reversed state, so it can differ in energy. Uniform reversal is a climbing elastic band on which the rows of anions along c are held in step, as is the ions' net shift along a and b. The atoms are otherwise free. A barrier is its top over the starting state. That top wasn't tested for a second unstable direction, so a lower way may lie beside it. The polarisation is half the charge that a reversal moves along c, by Berry phases. Those phases, and the images' and the reversed state's energies, are at (¼, ¼, ¼). The steepest slope is the field along c at which the band's own path would run downhill throughout. Nothing is relaxed in a field, so it only estimates the intrinsic coercive field. Real films switch by nuclei and moving walls, at lower fields. The free path holds no atoms, and its barrier depends on the cell's size. It was searched with PET-MAD, on which its way between the saddles rests. The other methods have only the saddle that is highest in the main one.", "known_errors": ["The checks against measurements give mean differences, for r²SCAN+rVV10 unless another method is named. Our marks were set beforehand. A value's is in brackets, and changes between compositions or stresses have to be within 50% of their size, with 80% going the right way.", "The polarisation by the tetragonal route, against spontaneous ones inferred from Y-doped HfO2 films: 12% off on 3 values (mark 20%). This met our marks.", "That polarisation, against √3 times the remanent one of (111) HfO2 films with Ce, Y or Zr: 2.1 times as large on 5 values (mark 20%); the changes are 46% off; 2 of 2 go the right way. This missed our marks. A remanent value counts only the part of a film that is polar and switches.", "The steepest slope of a uniform reversal's energy against its polarisation, on the route where it's least, against the coercive fields along c of (111) HfO2 films with Ce, Y or Zr: 7.7 times as large on 5 values (mark 50%). This missed our marks. Films switch by nuclei and moving walls.", "Barriers have no measured values. Other dopants weren't checked, nor the effects of vacancies or strain.", "VASP's r²SCAN+rVV10 differs by 4% on 22 barriers (of 74 meV per formula unit on average).", "In undoped crystals, on 24 barriers (of 106 meV per formula unit on average), the differences from the RPA are 5% for r²SCAN+rVV10, 7% for r²SCAN, 5% for PBEsol, 9% for LDA and 12% for HSE06.", "The free path is searched twice, the second time harder, and the lower sound one is kept. ", "Our DFT code warns that the Berry phases' mesh is coarse, but 2×2×4 k-points changed 15 polarisations by 0.3% at most.", "Another quasi-random arrangement of the dopants changed 48 uniform barriers by 11% on average, and 37 meV per formula unit at most."], "doubts": ["Some of these results are doubtful; see the notes after them."], "starting_state": {"r²SCAN+rVV10": {"a_b_c_A": [5.413, 5.215, 5.078], "angles_deg": [89.7, 89.9, 90.0], "volume_per_cation_site_A3": 35.83, "by_element": {"Ce": {"coordination": 6.7, "bond_A": 2.286, "bader_charge_e": 2.42}, "Zr": {"coordination": 6.5, "bond_A": 2.159, "bader_charge_e": 2.69}, "O": {"coordination": 3.3, "bond_A": 2.171, "bader_charge_e": -1.33}}, "mean_anion_shifts_from_fluorite_A": {"tetragonal_along_a": 0.372, "polar_along_c": 0.241, "antipolar_along_c": 0.248}, "mean_stress_in_the_plane_GPa": 7.4}, "gap_eV": {"r²SCAN+rVV10": 2.21, "HSE06": 3.74}}, "uniform_reversal": {"by the tetragonal structure": {"motion": "The threefold oxygens go back through their fluorite sites, and the same layers end polar.", "barrier_meV_per_formula_unit": null, "polarisation_uC_per_cm2": {"r²SCAN+rVV10": 40.3, "r²SCAN": 37.3, "PBEsol": 41.1, "LDA": 44.5}, "reversed_state's_energy_meV_per_formula_unit": {"r²SCAN+rVV10": 2.3, "r²SCAN": 2.4, "PBEsol": 2.1, "LDA": 2.2}, "no_field": "The r²SCAN+rVV10 band left this route.", "r²SCAN+rVV10": {"band": "It began as a straight one by the undistorted tetragonal structure, since a band by way of the relaxed tetragonal minimum was higher.", "note": "A structure on the way lies below both polar states, so they're only metastable against it.", "anions'_mean_travel_against_the_cations_A": 0.485, "effective_charge_of_an_anion_over_that_travel_e": -1.86, "images": {"charge_switched_uC_per_cm2": [0.0, 6.1, 9.4, 14.1, 19.6, 26.3, 32.9, 39.7, 39.2, 39.6, 40.1, 40.8, 41.0, 41.3, 42.0, 41.9, 41.4, 40.6, 43.9, 47.8, 53.6, 61.8, 68.0, 69.2, 71.5, 76.7, 80.6], "energy_meV_per_formula_unit": [0.0, 4.0, 10.3, 13.1, 8.0, -1.6, -13.1, -12.0, 3.1, 11.8, 14.5, 15.8, 17.2, 17.3, 11.0, -1.9, -14.4, -23.2, -19.7, -9.4, -0.4, 7.0, 16.5, 16.3, 14.9, 7.3, 2.3], "largest_force_left_eV_per_A": 0.07}}, "top": {"r²SCAN+rVV10": {"a_b_c_A": [5.413, 5.215, 5.103], "angles_deg": [90.3, 85.8, 90.0], "volume_per_cation_site_A3": 35.91, "by_element": {"Ce": {"coordination": 7.0, "bond_A": 2.3, "bader_charge_e": 2.42}, "Zr": {"coordination": 5.9, "bond_A": 2.133, "bader_charge_e": 2.69}, "O": {"coordination": 3.0, "bond_A": 2.151, "bader_charge_e": -1.33}}, "mean_anion_shifts_from_fluorite_A": {"tetragonal_along_a": 0.339, "polar_along_c": -0.008, "antipolar_along_c": -0.068}, "mean_stress_in_the_plane_GPa": 5.2}, "gap_eV": {"r²SCAN+rVV10": 2.42, "HSE06": 3.9}}}, "with the layers changing roles": {"motion": "The spacer layers turn polar as the polar ones turn into spacers. Halfway is the Pbcn structure, or the tetragonal one where the antipolar shift vanishes.", "barrier_meV_per_formula_unit": {"r²SCAN+rVV10": 16.1, "r²SCAN": 9.9, "PBEsol": 14.4, "LDA": 22.5, "HSE06": 5.0}, "HSE06_along_the_band": {"about": "The r²SCAN+rVV10 top is image 17, where the start is 0. HSE06 was run on each inner image whose r²SCAN+rVV10 energy over the start is positive and exceeds 80% of HSE06's at that top, and its highest counts as its top. Its own path wasn't relaxed.", "energy_by_image_meV_per_formula_unit": {"2": 1.2, "3": 2.8, "4": 1.5, "5": -7.6, "15": -7.5, "16": 0.5, "17": 4.3, "18": 5.0, "19": 2.7}}, "polarisation_uC_per_cm2": {"r²SCAN+rVV10": 40.1, "r²SCAN": 37.0, "PBEsol": 40.9, "LDA": 44.4}, "steepest_slope_as_a_field_there_and_back_MV_per_cm": {"r²SCAN+rVV10": [16.4, 18.3], "r²SCAN": [17.0, 20.2], "PBEsol": [19.5, 21.9], "LDA": [19.1, 19.0]}, "reversed_state's_energy_meV_per_formula_unit": {"r²SCAN+rVV10": 4.0, "r²SCAN": 3.8, "PBEsol": 3.5, "LDA": 3.9}, "antipolar_shift_near_halfway_A": {"r²SCAN+rVV10": 0.22, "r²SCAN": 0.23, "PBEsol": 0.24, "LDA": 0.23}, "r²SCAN+rVV10": {"note": "A structure on the way lies below both polar states, so they're only metastable against it.", "anions'_mean_travel_against_the_cations_A": 0.483, "effective_charge_of_an_anion_over_that_travel_e": -1.86, "images": {"charge_switched_uC_per_cm2": [0.0, 4.8, 7.0, 10.9, 13.6, 20.2, 25.1, 30.0, 34.1, 37.9, 38.6, 41.4, 43.7, 47.5, 51.7, 56.6, 61.7, 66.2, 71.0, 75.6, 80.3], "energy_meV_per_formula_unit": [0.0, 2.7, 7.0, 12.2, 13.3, 8.7, 2.4, -5.6, -15.6, -25.9, -33.5, -29.0, -20.0, -8.3, 2.0, 9.4, 14.8, 16.2, 12.6, 7.0, 4.0], "largest_force_left_eV_per_A": 0.07}}, "top": {"r²SCAN+rVV10": {"a_b_c_A": [5.413, 5.215, 5.111], "angles_deg": [89.6, 87.5, 90.0], "volume_per_cation_site_A3": 36.03, "by_element": {"Ce": {"coordination": 6.7, "bond_A": 2.283, "bader_charge_e": 2.42}, "Zr": {"coordination": 6.2, "bond_A": 2.138, "bader_charge_e": 2.69}, "O": {"coordination": 3.1, "bond_A": 2.153, "bader_charge_e": -1.33}}, "mean_anion_shifts_from_fluorite_A": {"tetragonal_along_a": 0.375, "polar_along_c": -0.158, "antipolar_along_c": 0.209}, "mean_stress_in_the_plane_GPa": 4.9}, "gap_eV": {"r²SCAN+rVV10": 2.33, "HSE06": 3.88}}}, "across the cation planes": {"motion": "The threefold oxygens go on through a plane of cations, by the Pbcm structure. That moves charge the opposite way to the other two routes.", "barrier_meV_per_formula_unit": {"r²SCAN+rVV10": 137.1, "r²SCAN": 156.9, "PBEsol": 140.8, "LDA": 128.8, "HSE06": 181.2}, "polarisation_uC_per_cm2": {"r²SCAN+rVV10": 73.5, "r²SCAN": 76.0, "PBEsol": 73.3, "LDA": 71.7}, "steepest_slope_as_a_field_there_and_back_MV_per_cm": {"r²SCAN+rVV10": [12.5, 12.4], "r²SCAN": [13.7, 13.7], "PBEsol": [13.1, 12.9], "LDA": [12.7, 12.6]}, "reversed_state's_energy_meV_per_formula_unit": {"r²SCAN+rVV10": -0.2, "r²SCAN": -0.2, "PBEsol": -0.3, "LDA": -0.3}, "r²SCAN+rVV10": {"anions'_mean_travel_against_the_cations_A": 0.788, "effective_charge_of_an_anion_over_that_travel_e": -2.09, "images": {"charge_switched_uC_per_cm2": [0.0, 8.8, 19.1, 33.6, 52.8, 73.4, 96.0, 114.0, 127.4, 138.1, 147.1], "energy_meV_per_formula_unit": [0.0, 7.2, 29.4, 68.6, 115.9, 136.9, 111.9, 66.8, 30.7, 7.1, -0.2], "largest_force_left_eV_per_A": 0.04}}, "top": {"r²SCAN+rVV10": {"a_b_c_A": [5.413, 5.215, 4.9], "angles_deg": [89.8, 90.0, 90.0], "volume_per_cation_site_A3": 34.58, "by_element": {"Ce": {"coordination": 6.9, "bond_A": 2.304, "bader_charge_e": 2.4}, "Zr": {"coordination": 6.3, "bond_A": 2.159, "bader_charge_e": 2.68}, "O": {"coordination": 3.1, "bond_A": 2.162, "bader_charge_e": -1.32}}, "mean_anion_shifts_from_fluorite_A": {"tetragonal_along_a": 0.375, "polar_along_c": 0.612, "antipolar_along_c": 0.612}, "mean_stress_in_the_plane_GPa": 8.7}, "gap_eV": {"r²SCAN+rVV10": 1.93, "HSE06": 3.47}}}}, "easiest_uniform_route": {"r²SCAN+rVV10": "with the layers changing roles", "r²SCAN": "with the layers changing roles", "PBEsol": "with the layers changing roles", "LDA": "with the layers changing roles", "HSE06": "with the layers changing roles"}, "lowest_free_path_found": {"search": "PET-MAD relaxed 14 paths, towards 3 reversed states. The one that was kept, by its r²SCAN+rVV10 top, began as the route with the layers changing roles, taken as a moving front. It has 2 high summits in PET-MAD, of which r²SCAN+rVV10 refined 1.", "barrier_meV_per_formula_unit": {"r²SCAN+rVV10": 13.9, "r²SCAN": 8.6, "PBEsol": 12.2, "LDA": 18.6, "HSE06": 3.6}, "PET-MAD": {"deepest_well_on_the_way_under_both_polar_states_meV_per_formula_unit": 45}, "r²SCAN+rVV10": {"barrier_eV_per_cell": 0.44, "barrier_over_the_lowest_uniform_one": 0.86, "rows_of_oxygen_at_the_top": {"under a fifth of the way": 0, "on their way": 6, "over four fifths of the way": 10}}, "top": {"r²SCAN+rVV10": {"a_b_c_A": [5.413, 5.215, 5.109], "angles_deg": [89.5, 87.7, 90.0], "volume_per_cation_site_A3": 36.02, "by_element": {"Ce": {"coordination": 6.8, "bond_A": 2.291, "bader_charge_e": 2.42}, "Zr": {"coordination": 6.2, "bond_A": 2.139, "bader_charge_e": 2.69}, "O": {"coordination": 3.1, "bond_A": 2.155, "bader_charge_e": -1.33}}, "mean_anion_shifts_from_fluorite_A": {"tetragonal_along_a": 0.372, "polar_along_c": -0.157, "antipolar_along_c": 0.207}, "mean_stress_in_the_plane_GPa": 5.2}, "gap_eV": {"r²SCAN+rVV10": 2.3, "HSE06": 3.83}}}, "changes": {"from": "ZrO2 with Ce on 12.5% of the cation sites, as a (001) film at 0% biaxial strain", "the barrier to uniform reversal with the layers changing roles, in meV per formula unit": "Not compared, as the two cases' bands pass by different structures halfway.", "the barrier to uniform reversal across the cation planes, in meV per formula unit": {"r²SCAN+rVV10": 5.2, "r²SCAN": 11.7, "PBEsol": 2.9, "LDA": -7.3, "HSE06": 15.2, "methods_agree_on_the_sign": "no"}, "the barrier on the lowest free path found, in meV per formula unit": {"r²SCAN+rVV10": -8.8, "r²SCAN": -14.5, "PBEsol": -8.5, "LDA": 3.0, "HSE06": -19.4, "methods_agree_on_the_sign": "no"}, "the polarisation that reverses by the tetragonal structure, in μC/cm²": {"r²SCAN+rVV10": -7.3, "r²SCAN": -8.3, "PBEsol": -6.8, "LDA": -4.6, "methods_agree_on_the_sign": "yes"}, "the polarisation that reverses across the cation planes, in μC/cm²": {"r²SCAN+rVV10": 2.6, "r²SCAN": 3.8, "PBEsol": 2.1, "LDA": -0.1, "methods_agree_on_the_sign": "too close to tell"}}, "r²SCAN+rVV10_structure_at_the_top_with_the_layers_changing_roles": {"cell_A": [[10.825, 0.0, 0.0], [0.0, 10.429, 0.0], [0.441, 0.069, 10.213]], "fractional_positions": {"Ce": "0.0047 0.9976 0.0269; 0.2376 0.4982 0.2722; 0.5085 0.4953 0.5260; 0.4916 0.7526 0.7782", "Zr": "0.0189 0.9907 0.5266; 0.9856 0.2590 0.2862; 0.9855 0.2495 0.7683; 0.0129 0.4890 0.0258; 0.0105 0.4933 0.5344; 0.9839 0.7452 0.2687; 0.9829 0.7508 0.7743; 0.2371 0.0065 0.2687; 0.2375 0.9955 0.7784; 0.2674 0.2592 0.0168; 0.2613 0.2562 0.5320; 0.2342 0.5086 0.7668; 0.2582 0.7624 0.0322; 0.2646 0.7681 0.5300; 0.5130 0.9889 0.0318; 0.5195 0.9941 0.5242; 0.4816 0.2460 0.2722; 0.4918 0.2429 0.7689; 0.5169 0.4801 0.0316; 0.4821 0.7490 0.2684; 0.7407 0.0108 0.2708; 0.7368 0.9966 0.7788; 0.7669 0.2615 0.0316; 0.7629 0.2637 0.5337; 0.7398 0.5003 0.2765; 0.7354 0.5026 0.7753; 0.7595 0.7549 0.0332; 0.7691 0.7685 0.5271", "O": "0.1735 0.1083 0.1114; 0.0691 0.1009 0.3594; 0.1735 0.1015 0.6148; 0.0821 0.1105 0.8584; 0.1036 0.3613 0.1523; 0.1358 0.3569 0.4110; 0.1058 0.3677 0.6590; 0.1623 0.3814 0.9090; 0.1559 0.6106 0.1105; 0.0676 0.6053 0.3704; 0.1646 0.6062 0.6090; 0.0643 0.5988 0.8574; 0.1108 0.8613 0.1602; 0.1641 0.8829 0.4103; 0.1089 0.8618 0.6547; 0.1428 0.8627 0.9022; 0.4173 0.1364 0.1202; 0.3209 0.1454 0.3680; 0.4268 0.1518 0.6060; 0.3247 0.1483 0.8577; 0.3638 0.3762 0.1456; 0.3908 0.3745 0.3992; 0.3509 0.3816 0.6586; 0.4154 0.3687 0.9054; 0.4122 0.6383 0.1149; 0.3267 0.6542 0.3708; 0.4006 0.6469 0.6223; 0.3133 0.6491 0.8707; 0.3565 0.8812 0.1605; 0.4154 0.8757 0.4104; 0.3596 0.8963 0.6524; 0.3858 0.8936 0.9125; 0.6702 0.1007 0.1092; 0.5739 0.1039 0.3604; 0.6726 0.1120 0.6228; 0.5725 0.0965 0.8659; 0.6100 0.3556 0.1573; 0.6514 0.3697 0.4056; 0.6141 0.3643 0.6605; 0.6615 0.3691 0.9097; 0.6681 0.5983 0.1134; 0.5783 0.6080 0.3563; 0.6648 0.6202 0.6257; 0.5710 0.5881 0.8693; 0.6050 0.8605 0.1540; 0.6660 0.8835 0.4067; 0.6170 0.8747 0.6499; 0.6449 0.8652 0.9071; 0.9102 0.1520 0.1308; 0.8202 0.1552 0.3694; 0.9253 0.1537 0.6073; 0.8289 0.1410 0.8698; 0.8582 0.3920 0.1537; 0.8944 0.3921 0.4066; 0.8583 0.3904 0.6570; 0.9083 0.3725 0.9078; 0.9143 0.6453 0.1131; 0.8194 0.6513 0.3657; 0.9156 0.6489 0.6178; 0.8184 0.6462 0.8687; 0.8507 0.8807 0.1594; 0.9148 0.8752 0.4068; 0.8618 0.8953 0.6513; 0.8868 0.8768 0.8996"}}, "notes_on_the_results": {"doubts": ["In r²SCAN+rVV10 the band by the tetragonal structure falls into another phase, and has its top between two forms of that, so its top (17.4 meV per formula unit) isn't counted as this route's barrier, and nor are the other methods'.", "In r²SCAN+rVV10 the band with the layers changing roles passes through a structure 34 meV per formula unit below both polar states. The barrier that is given counts from the start, and the climb out of that structure is larger.", "In PET-MAD the free path passes through a structure 45 meV per formula unit below both polar states. The barrier that is given counts from the start, and the climb out of that structure is larger.", "On the free path HSE06 has only a point at the r²SCAN+rVV10 top, and is much lower there. Its own top may lie elsewhere on that path and be higher."]}, "run_times": ["tighter r²SCAN+rVV10 relaxations of the phases in our DFT code, 6 runs (96 atoms): 50 to 88 s each on 8 vCPUs (AMD EPYC, AMD EPYC 9755).", "one route's r²SCAN+rVV10 relaxations and elastic bands in our DFT code, with starts and steps from PET-MAD, 4 runs (96 atoms): 632 to 2,207 s each on 8 vCPUs (AMD EPYC 9755).", "a search for paths with PET-MAD, and its r²SCAN+rVV10 saddles in our DFT code, 2 runs (96 atoms): 1,113 to 2,184 s each on 16 vCPUs (AMD EPYC 9755, Intel Xeon 6975P-C).", "r²SCAN+rVV10 single points in our DFT code, with a search for lower electronic states and Bader charges (96 atoms): 2,249 s on 8 vCPUs (AMD EPYC 9755).", "the phases, bands and saddle relaxed again in r²SCAN, in our DFT code, with steps from PET-MAD (96 atoms): 3,074 s on 8 vCPUs (AMD EPYC 9755).", "tighter r²SCAN relaxations of the phases in our DFT code (96 atoms): 324 s on 8 vCPUs (AMD EPYC 9755).", "r²SCAN single points in our DFT code, with a search for lower electronic states (96 atoms): 1,147 s on 8 vCPUs (AMD EPYC 9755).", "the phases, bands and saddle relaxed again in PBEsol, in our DFT code, with steps from PET-MAD (96 atoms): 2,491 s on 8 vCPUs (AMD EPYC 9755).", "tighter PBEsol relaxations of the phases in our DFT code (96 atoms): 222 s on 8 vCPUs (AMD EPYC 9755).", "PBEsol single points in our DFT code, with a search for lower electronic states (96 atoms): 502 s on 8 vCPUs (AMD EPYC 9755).", "the phases, bands and saddle relaxed again in LDA, in our DFT code, with steps from PET-MAD (96 atoms): 2,202 s on 8 vCPUs (AMD EPYC 9755).", "tighter LDA relaxations of the phases in our DFT code (96 atoms): 143 s on 8 vCPUs (AMD EPYC 9755).", "LDA single points in our DFT code, with a search for lower electronic states (96 atoms): 568 s on 8 vCPUs (AMD EPYC 9755).", "HSE06 single points in our DFT code, with a search for lower electronic states, 2 runs (96 atoms): 93 to 100 s each on one H100.", "r²SCAN+rVV10 single points in our DFT code, with a search for lower electronic states and Berry phases (96 atoms): 4,361 s on 8 vCPUs (AMD EPYC 9755).", "r²SCAN single points in our DFT code, with a search for lower electronic states and Berry phases (96 atoms): 4,380 s on 8 vCPUs (AMD EPYC 9755).", "PBEsol single points in our DFT code, with a search for lower electronic states and Berry phases (96 atoms): 1,875 s on 8 vCPUs (AMD EPYC 9755).", "LDA single points in our DFT code, with a search for lower electronic states and Berry phases (96 atoms): 1,897 s on 8 vCPUs (AMD EPYC 9755)."]}